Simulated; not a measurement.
{"formula": "LaRuSn3", "space_group": "Pm-3n", "property": "plasma frequency and Fermi velocity", "method": {"name": "r²SCAN", "program": "The DFT code and BoltzTraP2 26.3.1", "known_error": "In our tests on 28 metals, its plasma frequencies missed the measured ones by 13% in the median and were mostly too high, most of all in the magnets Fe and FeSn, at 1.7 and 2.6 times the measured."}, "notes": ["BoltzTraP2 interpolated the bands from 85 irreducible k-points. The sums over the Fermi surface are at 300 K, without spin–orbit coupling. The plasma frequency is Drude's, unscreened. All electrons are taken to have one mean free path λ, which isn't calculated. Correlations that make electrons heavier are left out."], "values": {"plasma_frequency_eV": 1.83, "rms_fermi_velocity_1e5_m_per_s": 2.31, "resistivity_times_mean_free_path_1e-16_ohm_m2": 37.0}, "structure": {"cell": {"a": 9.822}, "sites": [["La", "2a", 0, 0, 0], ["La", "6c", 0.25, 0, 0.5], ["Ru", "8e", 0.25, 0.25, 0.25], ["Sn", "24k", 0, 0.1582, 0.3162]], "relaxed_in": "r²SCAN", "starting_structure": "a measured one from the Crystallography Open Database"}, "ground_state": {"method": "r²SCAN", "program": "dft", "energy_above_hull_meV_per_atom": 0, "magnetic_order": "none"}, "notes_on_the_results": {"notes": ["On their own k-mesh, these sums have 0.57 states per eV and atom at the Fermi level."]}, "run_times": {"this_property": ["r²SCAN single point with band energies, 7 runs (40 atoms, 54 k-points): from 19 s (bands at 10 k-points) to 5.3 min (bands at 320 k-points) on 16 vCPUs (AMD EPYC), summing to 18 min.", "BoltzTraP2, band interpolation and Boltzmann transport, 4 runs (40 atoms): from 2 s (11 bands, 10 irreducible k-points) to 3 s (14 bands, 85 irreducible k-points) on 4 vCPUs (AMD EPYC), summing to 11 s.", "Together these used 4.8 vCPU-hours."]}}